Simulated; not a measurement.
{"fragment": "SiH3SiH", "formula": "Si2H4", "face": "NiSi(111)", "about": "Part of a network of reactions for the thermal atomic layer deposition of NiSi on itself. The slab was cut from the crystal at rev-vdW-DF2's lattice (a = 5.156, b = 3.364, c = 5.600 Å), and is 8.2 Å thick, with its lowest 57% of atoms held and Ni and Si outermost. In rev-vdW-DF2 it had the lowest surface energy, by only 1 to 3%, of 39 endings of 9 low-index faces that aren't polar, each in its smallest cell, at chemical potentials midway between those of the film's equilibria with its two neighbouring solids. In rev-vdW-DF2's tests of this slab with Cl, CO and an adatom, a finer k-mesh than the energies' moved an energy of adsorption by up to 0.01 eV (0.8%), a wider cell (where the site was the same) by 0.009 eV (0.7%), and more held layers by 0.03 eV (2.3%), where the percentages are of those energies' mean size.", "method": "Plane-wave PAW DFT. rev-vdW-DF2 made the structures and vibrations, from starts that learned potentials proposed, and r²SCAN+rVV10, optB88-vdW and RPBE are single points on those structures. optB88-vdW is close kin to rev-vdW-DF2, so their agreement shows little, and RPBE has no dispersion, so it binds large fragments too weakly. A star marks what is adsorbed. Each fragment is alone in its cell on a clean face, where a film that grows is crowded and rough. Energies are electronic, with no zero-point energy unless they say so. The slab is Ni42Si48, with its lowest 51 atoms held, in a cell of 1.16 nm² by 25 Å, with a dipole correction. Its k-mesh is 2×2 shifted for structures and 3×3 shifted for energies, which are extrapolated from a Gaussian smearing of 0.2 eV. Each energy had a search for lower electronic states. rev-vdW-DF2's also tested for a magnet, and the other methods have spin only where it found one. Free molecules and solids were relaxed in rev-vdW-DF2 too, in cells and meshes of their own, and each method has one cutoff for them and the slab. Atoms count as bonded within 1.22 times the sum of their covalent radii plus 0.1 Å, and hollows of different stacking aren't told apart. Wavenumbers are with the slab held still, so by the reduced mass the stretch of a bond to one of its atoms is too low, by up to about half where that atom is much the lighter.", "search": "The learned potential PET-MAD relaxed 40 starts, which were made by docking it at random sites. It then tried 16 changes to the lowest. Another learned potential relaxed 96 more starts. DFT relaxed 5 of the proposed structures.", "known_errors": ["Against 9 binding energies of H, O and small molecules on Ru, Rh and Ir, derived from measurements, the mean absolute error was 0.33 eV (29% of the mean size) in rev-vdW-DF2, 0.49 (43%) in r²SCAN+rVV10, 0.33 (29%) in optB88-vdW and 0.29 (25%) in RPBE. In rev-vdW-DF2, all of them were too strong. RPBE's error is mostly that of NH₃ and two alkanes, which it binds too weakly or not at all. In rev-vdW-DF2, 7 differences between them of over 0.2 eV (0.61 on average) were 25% off, and 100% had the right sign. So rev-vdW-DF2 missed our pass mark (0.2 eV and 25%, with differences under 50% off and 85% right in sign). Trends between faces are barely tested. No measured case had a halogen, a precursor or a large ligand, or was on Mo or a compound.", "A random 75 early fragments were searched again, about three times as hard and from another seed. In rev-vdW-DF2 that found a state over 0.1 eV lower (3% of a mean formation energy) in 6 of them, by at most 0.8 eV. The larger ones among them had had about 50 to 65 starts on PET-MAD, where later ones have 112."], "first_starts_that_became_something_else_on_PET-MAD": {"SiH3Si* + H*": 5, "SiH2SiH* + H*": 1}, "formation_energy_eV": {"reaction": "2 SiH4(g) → SiH3SiH* + 2 H2(g)", "rev-vdW-DF2": -0.86, "r²SCAN+rVV10": -0.92, "optB88-vdW": -0.83, "RPBE": -0.31, "range": "0.61 eV, 84% of their mean size (0.09 eV without RPBE)", "signs": "agree"}, "in_rev-vdW-DF2": {"bonded": "Si to 2 Si", "bonds_to_the_slab_Å": {"Si1–Si(s)": [2.37, 2.42]}, "own_bonds_Å": {"Si1–H2": 1.51, "Si1–Si3": 2.35, "Si3–H4": 1.5, "Si3–H5": 1.5, "Si3–H6": 1.5}, "bader_charge_e": 0.05, "bader_charges_e": {"Si1": 0.65, "H2": -0.63, "Si3": 1.97, "H4": -0.64, "H5": -0.66, "H6": -0.64}, "work_function_eV": {"clean": 4.92, "with_it": 4.8}, "largest_move_of_a_slab_atom_Å": 0.22, "wavenumbers_cm-1": "64 66 115 129 226 252 428 458 468 542 662 832 896 905 2070 2127 2141 2149", "poses_and_their_eV_above_it_on_the_structures_mesh": [["Si to 2 Si", 0.0], ["Si to 2 Si", 0.04], ["Si to 1 Ni and 1 Si", 0.06], ["Si to 1 Ni and 3 Si", 0.12]], "structure_Å": "Si1 0.00 0.00 1.73; H2 0.20 -1.15 2.69; Si3 -0.48 1.92 3.00; H4 0.56 2.06 4.07; H5 -0.47 3.16 2.16; H6 -1.83 1.78 3.65; Si(s) -1.43 -0.65 -0.10; Si(s) 1.65 0.18 0.04"}, "doubts": ["Some of these results are doubtful; see the notes after them."], "notes_on_the_results": {"doubts": ["In DFT 1 of its 5 starts didn't stay whole, and the lowest of those became SiH3Si* + H*, so this minimum may be a high and short-lived one, whose energy is no guide to how strongly the face binds it."]}, "run_times": ["a search for a fragment's poses with the learned potential PET-MAD (96 atoms): 238 s on 16 vCPUs (AMD EPYC).", "relaxations with a learned potential, and not DFT (96 atoms): 12 s on one shared H100.", "rev-vdW-DF2 relaxation of a slab, 6 runs (90 to 96 atoms): 40 to 352 s each on 16 vCPUs (AMD EPYC).", "rev-vdW-DF2 single point on a slab, with a search for lower electronic states, 3 runs (90 to 96 atoms): 27 to 285 s each on 16 vCPUs (AMD EPYC).", "r²SCAN+rVV10 single point on a slab, with a search for lower electronic states, 2 runs (90 to 96 atoms): 126 to 191 s each on 16 vCPUs (AMD EPYC).", "optB88-vdW single point on a slab, with a search for lower electronic states, 2 runs (90 to 96 atoms): 44 to 81 s each on 16 vCPUs (AMD EPYC).", "RPBE single point on a slab, with a search for lower electronic states, 2 runs (90 to 96 atoms): 29 to 50 s each on 16 vCPUs (AMD EPYC).", "rev-vdW-DF2 force constants of an adsorbate by finite differences in the DFT code (96 atoms): 466 s on 16 vCPUs (AMD EPYC)."]}